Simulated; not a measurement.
{"formula": "C9H14Cl3HgN", "space_group": "Ama2", "property": "Bader charges", "method": {"name": "r²SCAN+rVV10, with Bader's analysis of the density", "program": "our DFT code", "known_error": "In our tests on over 100 crystals, our DFT code's and VASP's mean charges of an element differed by 0.01 e in the median, and by about 0.3 e at most, in perchlorates, where our DFT code's match a calculation with all the electrons."}, "notes": ["Sites are numbered by element in the order of the structure's list, and are given only where an element's atoms differ by 0.05 e or more.", "A Bader charge is not an oxidation state: in a salt it's usually smaller, and in an alloy it also counts how the atoms share the space.", "Our own script averages the atoms' charges, and gives any maximum of the density on a bond between two like atoms of a non-metal or metalloid to those atoms.", "The values leave out spin–orbit coupling.", "The remaining notes are on the crystal's structure and ground state.", "The gap in r²SCAN+rVV10 is typically 20 to 30% too narrow, by our tests."], "structure": {"cell": {"a": 7.204, "b": 14.358, "c": 12.369}, "sites": [["N", "4b", 0.25, 0.1924, -0.0015], ["H", "4b", 0.25, 0.006, -0.001], ["H", "4b", 0.25, 0.1367, 0.3692], ["H", "4b", 0.25, 0.2432, 0.2133], ["H", "4b", 0.25, 0.3322, 0.9508], ["H", "4b", 0.25, 0.4017, 0.6563], ["H", "4b", 0.25, 0.4672, 0.8422], ["H", "8c", 0.0412, 0.3126, 0.4817], ["H", "8c", 0.0812, 0.1003, 0.9067], ["H", "8c", 0.0836, 0.2176, 0.8609], ["H", "8c", 0.1253, 0.3101, 0.072], ["Hg", "4b", 0.25, 0.0557, 0.6564], ["C", "4b", 0.25, 0.0128, 0.2726], ["C", "4b", 0.25, 0.0354, 0.0798], ["C", "4b", 0.25, 0.1085, 0.2878], ["C", "4b", 0.25, 0.1311, 0.0963], ["C", "4b", 0.25, 0.1688, 0.1996], ["C", "4b", 0.25, 0.2937, 0.0264], ["C", "4b", 0.25, 0.4764, 0.6686], ["C", "8c", 0.0799, 0.1727, 0.9319], ["Cl", "4a", 0, 0, 0.5167], ["Cl", "4b", 0.25, 0.2238, 0.6495], ["Cl", "4b", 0.25, 0.4323, 0.2902]], "relaxed_in": "r²SCAN+rVV10", "starting_structure": "a measured one from the Crystallography Open Database"}, "values": {"mean_charges_e": {"N": -1.05, "H": 0.08, "Hg": 0.87, "C": 0.09, "Cl": -0.57}, "charges_of_unlike_sites_e": {"C1": -0.01, "C2": -0.03, "C3": -0.02, "C4": 0.16, "C5": -0.01, "C6": 0.24, "C7": -0.01, "C8": 0.22}, "mean_basin_volumes_Å3": {"N": 7.5, "H": 6.4, "Hg": 23.1, "C": 10.7, "Cl": 32.4}}, "ground_state": {"method": "r²SCAN+rVV10", "program": "our DFT code", "energy_above_hull_meV_per_atom": 135, "magnetic_order": "none"}, "notes_on_the_results": {"notes": ["The basins leave out 2% of the cell, where the density is under 0.001 electrons per bohr³.", "The remaining notes are on the crystal's structure and ground state.", "Its volume ends 5% smaller than in the measured structure from which it began. The calculation leaves out thermal and zero-point expansion."]}, "run_times": {"this_property": ["Our DFT code, r²SCAN+rVV10 single point with Bader charges (56 atoms, 75 k-points): 26 s on 16 vCPUs (AMD EPYC)."]}}